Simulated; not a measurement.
{"series": "MoO2Br2* + B* → MoO2Br* + BBr* on Mo(110)", "what_changes": "the layer that covers the face", "about": "These values are gathered from the members' own records, and the series may have further members that aren't given here. A pair of members is compared in the methods that have both. The methods disagree on it if two put it in opposite orders, each by more than any stated margin, and it's otherwise too close to tell if one is within that margin. Signs are counted likewise. A percentage is null where the mean size is within the margin. Agreement between methods doesn't show that they're right.", "quantities": [{"quantity": "the top above the reactants, in eV", "methods_and_checks": ["Plane-wave PAW DFT. rev-vdW-DF2 made the structures and vibrations, from starts that learned potentials proposed, and r²SCAN+rVV10, optB88-vdW and RPBE are single points on those structures. optB88-vdW is close kin to rev-vdW-DF2, so their agreement shows little. RPBE has no dispersion, so it binds large fragments too weakly, to the slab and to each other. A star marks what is adsorbed. Energies are electronic, with no zero-point energy unless they say so. PET-MAD ran with D3 dispersion. A covered cell keeps its whole layer, and no barrier to getting through that is counted. Against 15 barriers of small molecules on Ru, Rh, Ir and NiAl, derived from measurements (three are those of functionals that match molecular beams, one of them RPBE), the mean absolute error was 0.41 eV (46% of the mean size) in rev-vdW-DF2, 0.50 (55%) in r²SCAN+rVV10, 0.35 (39%) in optB88-vdW and 0.16 (18%) in RPBE. On average rev-vdW-DF2 put the 7 from the gas 0.56 eV (77%) too low, the 5 splittings on the surface 0.29 eV (31%) too low and the 3 recombinations 0.28 eV (22%) too high. In rev-vdW-DF2, 29 differences between them of over 0.2 eV (0.87 on average) were 58% off, and 86% had the right sign. So rev-vdW-DF2 missed our pass mark (0.2 eV and 25%, with differences under 50% off and 85% right in sign). RPBE met it. Trends between faces are barely tested. No measured case had a halogen, a precursor or a large ligand, or was on Mo or a silicide. That check is of clean faces. Among spectators only two values were checked, water's binding among O on Ru and CO's barrier to burning among O on Rh (with 0.44 of a layer, against the measured 0.5), and the mean absolute error was 0.18 eV (20% of the mean size) in rev-vdW-DF2, 0.33 (37%) in r²SCAN+rVV10, 0.18 (21%) in optB88-vdW and 0.27 (30%) in RPBE. These are too few for a pass."], "members": [{"member": "none", "rev-vdW-DF2": 1.04, "r²SCAN+rVV10": 1.1, "optB88-vdW": 1.03, "RPBE": 1.04}, {"member": "B*, 26 in the cell, or 23.2 a nm²", "note": "Its own record lists doubts.", "rev-vdW-DF2": 0.78, "r²SCAN+rVV10": 0.93, "optB88-vdW": 0.79, "RPBE": 0.97}], "agreement": {"margin": 0.05, "all methods but RPBE": {"on_each_member's_sign": {"agree": 2, "disagree": 0}, "on_each_pair's_order": {"agree": 1, "disagree": 0}}, "all methods": {"on_each_member's_sign": {"agree": 2, "disagree": 0}, "on_each_pair's_order": {"agree": 1, "disagree": 0}}, "r²SCAN+rVV10 against rev-vdW-DF2": {"on_each_member's_sign": {"agree": 2, "disagree": 0}, "on_each_pair's_order": {"agree": 1, "disagree": 0}, "mean_difference": 0.105, "mean_absolute_difference_as_percent_of_the_mean_size": 11.5, "mean_absolute_difference_in_changes_between_members_as_percent_of_their_mean_size": 34.6}, "optB88-vdW against rev-vdW-DF2": {"on_each_member's_sign": {"agree": 2, "disagree": 0}, "on_each_pair's_order": {"agree": 1, "disagree": 0}, "mean_difference": 0.0, "mean_absolute_difference_as_percent_of_the_mean_size": 1.1, "mean_absolute_difference_in_changes_between_members_as_percent_of_their_mean_size": 7.7}, "RPBE against rev-vdW-DF2": {"on_each_member's_sign": {"agree": 2, "disagree": 0}, "on_each_pair's_order": {"agree": 1, "disagree": 0}, "mean_difference": 0.095, "mean_absolute_difference_as_percent_of_the_mean_size": 10.4, "mean_absolute_difference_in_changes_between_members_as_percent_of_their_mean_size": 73.1}}}]}